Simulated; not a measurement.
{"formula": "PtZn5", "space_group": "Cmmm", "property": "electric field gradients and quadrupole couplings", "method": {"name": "r²SCAN", "program": "dft", "known_error": "These runs use's own PAW data, which differ from the ground state's."}, "notes": ["The gradients are for atoms at rest. Vzz is the tensor's principal value of largest size. A coupling is the size of eQVzz/h, for the isotope's tabulated quadrupole moment Q (Stone, IAEA, INDC(NDS)-0833, 2021). A site's number counts its element's sites in the structure's order.", "Spin–orbit coupling is left out, which can move the gradients at and beside Pt. In our tests it moved some heavy elements' by next to nothing, and Bi's in Bi₂Se₃ by over half.", "We haven't compared a gradient at Pt with measurement, so the known error doesn't cover it."], "caution": "Some of these results are doubtful; see the notes after them.", "values": {"sites": {"Pt": {"Vzz_1e21_V_per_m2": -3.93, "asymmetry": 0.44, "Vzz_axis": "along b"}, "Zn1": {"Vzz_1e21_V_per_m2": 4.76, "asymmetry": 0.01, "isotope": "67Zn", "quadrupole_coupling_size_MHz": 14.0, "highest_NQR_line_MHz": 4.21}, "Zn2": {"Vzz_1e21_V_per_m2": 1.39, "asymmetry": 0.41, "isotope": "67Zn", "quadrupole_coupling_size_MHz": 4.09, "highest_NQR_line_MHz": 1.19}, "Zn3": {"Vzz_1e21_V_per_m2": -1.83, "asymmetry": 0.85, "isotope": "67Zn", "quadrupole_coupling_size_MHz": 5.4, "highest_NQR_line_MHz": 1.46}}}, "structure": {"cell": {"a": 3.83, "b": 11.546, "c": 3.789}, "sites": [["Pt", "2a", 0, 0, 0], ["Zn", "2c", 0.5, 0, 0.5], ["Zn", "4i", 0, 0.3349, 0], ["Zn", "4j", 0, 0.1687, 0.5]], "relaxed_in": "r²SCAN", "starting_structure": "a calculated one from the Alexandria database"}, "ground_state": {"method": "r²SCAN", "program": "dft", "energy_above_hull_meV_per_atom": 55, "magnetic_order": "none"}, "notes_on_the_results": {"notes": ["At Pt, a coarser mesh of k-points changes the gradient by 12%.", "By Löwdin's projections in the DFT code, Pt's d orbitals hold 9.38 electrons, and dxy + dx²−y² − (dxz + dyz)/2 − dz² is 0.00, with z along the axis of Vzz. These counts move charge from anions to cations, so they compare only between sites with like neighbours, and to about 0.03 electron. A positive imbalance makes Vzz more positive, but uneven p orbitals, which aren't counted, often outweigh it.", "The gradient at Pt is what is left of large parts that cancel.", "At Zn1, Zn2 and Zn3, a coarser mesh of k-points may change the gradient by up to a quarter, or by 0.04 × 10²¹ V/m² where it is small.", "Where the asymmetry is near 1, Vzz's sign and axis say little.", "The remaining notes are on the crystal's structure and ground state.", "Another structure of this formula, one from Alexandria in space group P-62m, lies 23 meV per atom below the crystal."]}, "run_times": {"this_property": ["r²SCAN single point with electric field gradients (6 atoms, 4,500 k-points): 66 s on 4 vCPUs (Intel Xeon).", "r²SCAN single point with electric field gradients on a coarser k-mesh as a check (6 atoms, 2,112 k-points): 36 s on 4 vCPUs (Intel Xeon).", "r²SCAN single point (6 atoms, 972 k-points): 32 s on 4 vCPUs (Intel Xeon).", "Together these used 8.9 vCPU-minutes."]}}